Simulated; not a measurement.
{"formula": "Co2NiCu", "space_group": "P4mm", "property": "plasma frequency and Fermi velocity", "method": {"name": "r²SCAN", "program": "The DFT code and BoltzTraP2 26.3.1", "known_error": "In our tests on 28 metals, its plasma frequencies missed the measured ones by 13% in the median and were mostly too high, most of all in the magnets Fe and FeSn, at 1.7 and 2.6 times the measured."}, "notes": ["BoltzTraP2 interpolated the bands from 420 irreducible k-points. The sums over the Fermi surface are at 300 K, without spin–orbit coupling. The plasma frequency is Drude's, unscreened. All electrons are taken to have one mean free path λ, which isn't calculated. Correlations that make electrons heavier are left out.", "These are the figures of the magnetic order that is given, and can change much with that order.", "The remaining notes are on the crystal's structure and ground state.", "r²SCAN puts the magnetic metals Cr, Fe and Co too low in energy beside many of their compounds, so one that has been made can seem unstable, most of all where that element is among its competing phases.", "r²SCAN can give a metal moments that are too large, or that the real one lacks, and can choose the wrong order."], "values": {"plasma_frequency_eV": 6.71, "rms_fermi_velocity_1e5_m_per_s": 5.93, "resistivity_times_mean_free_path_1e-16_ohm_m2": 7.87, "lowest_plasma_frequency_eV": 6.57, "highest_plasma_frequency_eV": 6.78, "resistivity_times_mean_free_path_along_best_axis_1e-16_ohm_m2": 7.22, "resistivity_times_mean_free_path_along_worst_axis_1e-16_ohm_m2": 9.62, "spin_polarisation_of_current_percent": 56}, "structure": {"cell": {"a": 2.493, "c": 7.023}, "sites": [["Co", "1a", 0, 0, 0], ["Co", "1b", 0.5, 0.5, 0.2439], ["Ni", "1a", 0, 0, 0.4852], ["Cu", "1b", 0.5, 0.5, 0.7391]], "relaxed_in": "r²SCAN", "starting_structure": "a calculated one from the Alexandria database"}, "ground_state": {"method": "r²SCAN", "program": "dft", "energy_above_hull_meV_per_atom": 69, "magnetic_order": "ferromagnetic"}, "notes_on_the_results": {"notes": ["The plasma frequency is 6.78 eV in the ab plane and 6.57 along c, with a root mean square of 6.71.", "The resistivity times λ is 7.22 × 10⁻¹⁶ Ω m² in the ab plane and 9.62 along c, with a harmonic mean of 7.87.", "The mean plasma frequency is 5.93 eV for the majority spin and 3.15 eV for the minority spin, which add in squares. In these sums the two spins have 0.14 and 0.40 states per eV and atom, with root-mean-square velocities of 10.3 and 3.23 × 10⁵ m/s. With one relaxation time, the current's spin polarisation is 56%, in favour of the majority spin."]}, "run_times": {"this_property": ["r²SCAN single point with band energies (4 atoms, 4,704 k-points, bands at 168 k-points, spin-polarised): 32 s on 4 vCPUs (AMD EPYC).", "r²SCAN single point with band energies, 2 runs (4 atoms, 4,704 k-points, spin-polarised): 25 s (bands at 420 k-points) and 25 s (bands at 320 k-points) on 16 vCPUs (Intel Xeon).", "BoltzTraP2, band interpolation and Boltzmann transport, 2 runs (4 atoms, 12 bands): 28 s (168 irreducible k-points) and 29 s (420 irreducible k-points) on 4 vCPUs (AMD EPYC).", "Together these used 19 vCPU-minutes."]}}